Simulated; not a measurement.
{"formula": "RhGa3", "space_group": "P4_2/mnm", "property": "surface energy and work function", "of": {"face": "(1 1 1)", "terminations": ["Ga, with 2 Ga at 0.14 Å beneath it as cut", "2 Ga, with Rh at 0.26 Å beneath it as cut"]}, "method": {"name": "r²SCAN on a slab", "program": "dft", "known_error": "In our r²SCAN tests, work functions were 0.2 eV too low on average and up to 0.7 (37 faces of 16 crystals), and five elements' mean surface energies within 21% of measurement; compounds' are untested."}, "notes": ["The surface stress is rough: in our test on one face of a metal, it went from 0.8 to 1.9 N/m with the mesh and the thickness.", "The cut breaks 17.7 Ga–Ga (2.62 to 2.99 Å), 12.2 Rh–Ga (2.44 to 2.57 Å) and 1.4 Rh–Rh (2.93 Å) bonds per nm², for the two new faces together.", "The slab's two sides differ, so its energy and stress are their means, and any pair of numbers is in the order of the terminations.", "The slab is bare and stoichiometric. A learned potential (PET-OMat) chose its cut and starting positions, from which r²SCAN relaxed it, with its middle held. A reconstruction may have been missed, and no other thickness was tried."], "caution": "Some of these results are doubtful; see the notes after them.", "values": {"mean_surface_energy_J_per_m2": 0.91, "work_function_eV": [4.29, 4.6], "mean_tensile_surface_stress_averaged_over_directions_N_per_m": 1.4, "outer_atoms_move_out_from_slab_middle_A": [{"Ga": 0.1}, {"Ga": -0.03}]}, "structure": {"cell": {"a": 6.482, "c": 6.58}, "sites": [["Rh", "4f", 0.1597, 0.1597, 0], ["Ga", "4c", 0, 0.5, 0], ["Ga", "8j", 0.357, 0.357, 0.2489]], "relaxed_in": "r²SCAN", "starting_structure": "a calculated one from the Materials Project", "slab": {"atoms": 48, "thickness_A": 11.3, "surface_cell": {"a": 9.17, "b": 9.24, "gamma": 60.2}}}, "ground_state": {"method": "r²SCAN", "program": "dft", "energy_above_hull_meV_per_atom": 16, "magnetic_order": "none"}, "notes_on_the_results": {"notes": ["Relaxing moves Ga atoms by up to 1.4 Å, so the values are of a face that has rearranged, and may no longer end as it was cut.", "Another cut of this face gives 0.91 J/m².", "The remaining notes are on the crystal's structure and ground state.", "Another structure of this formula, in space group Cmcm, lies 16 meV per atom below the crystal."]}, "run_times": {"this_property": ["The learned potential PET-OMat, first guess at the structure, which DFT may not use (16 atoms): 10 s on 4 vCPUs (AMD EPYC).", "The learned potential PET-OMat, screening and relaxations of candidate slabs, 3 runs (at most 112 atoms): from 92 s (1 face) to 9.7 min (13 faces) on 16 vCPUs, summing to 13 min.", "r²SCAN relaxation in a fixed cell, 4 runs (cell with vacuum): from 40 s (32 atoms, 36 k-points, 7 steps) to 3.8 min (64 atoms, 18 k-points, 8 steps) on 16 vCPUs, summing to 7.7 min.", "r²SCAN relaxation in a fixed cell (48 atoms, 16 k-points, cell with vacuum, 7 steps): 6 s on one H100 GPU.", "r²SCAN single point, 5 runs: from 55 s (16 atoms, 810 k-points) to 4.3 min (48 atoms, 36 k-points, cell with vacuum) on 4 vCPUs, summing to 13 min.", "r²SCAN single point, 4 runs: from 28 s (16 atoms, 810 k-points) to 83 s (64 atoms, 45 k-points, cell with vacuum) on 16 vCPUs, summing to 4.2 min.", "Together these used 7.5 vCPU-hours and 6 s of an H100.", "These runs were for 5 cuts of its faces together."]}}